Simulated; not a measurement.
{"formula": "Nb7Co6", "space_group": "R-3m", "property": "phonon-limited electrical resistivity", "method": {"name": "An attempt at harmonic phonons and their coupling to the electrons by linear response in r²SCAN, without spin–orbit coupling, and then at the Boltzmann equation, whose result our own script scales to the converged plasma energy", "program": "dft", "known_error": "In our tests it gave 0.35 to 1.6 times the measured resistivities of 37 compounds, and typically 0.85 times."}, "notes": ["Spin fluctuations are left out, and if they are strong here they would add to the resistivity.", "The remaining notes are on the crystal's structure and ground state.", "r²SCAN puts the magnetic metals Cr, Fe and Co too low in energy beside many of their compounds, so one that has been made can seem unstable, most of all where that element is among its competing phases.", "r²SCAN can give a metal moments that are too large, or that the real one lacks, and can choose the wrong order."], "caution": "Some of these results are doubtful; see the notes after them.", "values": {"resistivity_300K_microohm_cm": null}, "structure": {"cell": {"a": 4.969, "c": 26.212}, "sites": [["Nb", "3a", 0, 0, 0], ["Nb", "6c", 0, 0, 0.1653], ["Nb", "6c", 0, 0, 0.3464], ["Nb", "6c", 0, 0, 0.4505], ["Co", "18h", 0.1626, 0.8374, 0.7452]], "relaxed_in": "r²SCAN", "starting_structure": "a calculated one from the Materials Project"}, "ground_state": {"method": "r²SCAN", "program": "dft", "energy_above_hull_meV_per_atom": 41, "magnetic_order": "antiferromagnetic"}, "notes_on_the_results": {"notes": ["No value is given. The ground state has moments, which a run in PBEsol didn't keep, and this calculation is of the crystal without them.", "The run's numbers follow all the same. They may be far off.", "The DFT code relaxed the crystal again in r²SCAN, where its volume is 1.9% smaller. Linear response gave its harmonic phonons and their coupling to the electrons, on a mesh that stands for a supercell 14 Å wide. The electrons' smearing of 0.4 eV, with which the phonons were calculated, can hide a weak charge-density wave. For the sums over the Fermi surface, the phonons and their coupling were interpolated onto a much denser mesh.", "By the Boltzmann equation, phonons give a perfect crystal 79.7 μΩ cm at 300 K, as the inverse of its mean conductivity. It is 76.1 in the plane of a and b, and 88.0 along c.", "Carriers, in r²SCAN: a plasma energy of 3.06 eV, 1.00 states per eV per atom at the Fermi level, and a root mean square speed of 0.22 × 10⁶ m/s. The plasma energy is a root mean square over directions. It is 3.13 in the plane of a and b, and 2.91 along c.", "Scattering: λ = 0.67, and λ_tr = 0.66 with each collision counted by how much it turns the current. Half of λ_tr comes from phonons under 18.8 meV. The lifetime, by Drude's formula, is 6.56 fs.", "In μΩ cm, the resistivity is 1207 λ_tr over the square of the plasma energy in eV, times 0.95 for how fully 300 K excites the phonons, and times 0.98 for the rest: the current favours the states that scatter least, and the bands change within kT of the Fermi level. With only the temperature and the phonons' excitation changed, as in Ziman's formula, it rises by 0.370% per K at 300 K, and falls to 10.8 μΩ cm at 77 K, where that formula errs high. Half of the resistivity at 77 K comes from phonons under 16.6 meV.", "The mean free path, weighted by the current, is 1.85 nm. That is so short that a real crystal's resistivity would begin to saturate, below this value. A square wire 8 nm wide along the best of three directions at right angles would have 89.3 μΩ cm, if its walls scatter every electron diffusely. Wires in other directions may differ: in our two tests on cubic metals, they gave up to 7% more in NiAl, and about twice as much in ReO₃.", "By Drude's formula, the resistivity is scaled from the plasma energy on the Fermi surface's mesh to the converged one. The mean free path isn't scaled, and its change with the mesh isn't given. With an eighth of the points on the mesh for the Fermi surface, the resistivity comes out within 1%, and the wire's differs by 1%. The full mesh's density of states is within 3% of the converged one. The phonons' own mesh wasn't refined. At q = (0, 0, 1.5) and q = (0.5, 0, 0.5) in the reciprocal axes of the cell that is given, where a distortion would double the primitive cell, the phonons are merely interpolated, so an instability there could be missed.", "The remaining notes are on the crystal's structure and ground state.", "In its magnetic order, a distortion strains the crystal by up to 1.7% and shifts atoms by up to 0.01 Å, which is averaged out in the structure that is given."]}, "run_times": {"this_property": ["r²SCAN single point, 2 runs (13 atoms): 6 s (50 k-points) and 36 s (500 k-points) on 4 vCPUs.", "r²SCAN relaxation (13 atoms, 242 k-points, 6 steps): 16 s on 16 vCPUs (Intel Xeon).", "r²SCAN DFPT electron–phonon coupling with its ground state, Boltzmann resistivity and Eliashberg equations (13 atoms, 128 k-points, 16-point q-mesh, 3,456-point fine k- and q-mesh): 23 min on 60 vCPUs (AMD EPYC).", "Together these used 23 vCPU-hours."]}}